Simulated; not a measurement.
{"material": "amorphous Al₃O₃N", "defect": "P in place of Al", "method": "These results are calculated by density functional theory, in the hybrid HSE06 unless a key names another functional. The film is modelled by 6 periodic cells, with no surface, which were chosen from 12 for a low energy and a wide gap. First the learned potential PET-MAD-S 1.6 quenched them from the melt at about 60 K/ps, with springs to keep hot anions from pairing. r²SCAN then aged each by keeping whichever of over 100 local disturbances lowered it, and r²SCAN+rVV10 relaxed it to zero stress. Plain r²SCAN then relaxed its atoms once more. Each site is a random Al atom of a cell. The film only relaxes about the defect, and isn't melted or annealed with it, so an impurity that was there during growth may be bonded otherwise. Our plane-wave PAW DFT code relaxed each charge at fixed volume and spin, first in r²SCAN (500 eV) from distorted starts and from the neighbouring charges' structures, and then in HSE06 (450 eV) from the best of those, at the k-point (¼, ¼, ¼), with Γ too for the band edges. Spin–orbit coupling and zero-point motion are left out. Charged cells have Kumagai and Oba's correction, and vertical levels that of Gake et al., both in our own code, with the film's dielectric constants from perturbation theory in r²SCAN, at Γ in one to three of its cells.", "known_error": "In our tests, mostly on vacancies, H and main-group guests in oxides and nitrides, a site's thermodynamic level in HSE06 moved by 0.05 eV in VASP at the same structures (root mean square), by 0.2 in a cell four times as large, and by 0.2 with 60% more starts, which moved a mean of six sites by 0.1. Most hardly moved, and a few by 1 eV or more. Those starts moved HSE06's vertical levels by 0.4 eV, and formation energies in both HSE06 and r²SCAN by 0.2, apart from two sites in Si₃N₄. Where we compared them, HSE06's gaps of such cells lay from about 1.5 eV under measured ones (SiO₂ and AlN) to about 1 over (Nb₂O₅), so whether a level near an edge is in a real film's gap isn't settled.", "check_against_measurements": "We found no measured level of an identified defect in an amorphous nitride. In HSE06, eleven vertical levels in amorphous oxides were 0.9 eV from measured absorption, photoemission and detrapping energies (root mean square), which misses our bar of 0.6, though an absorption also has the attraction that these leave out. The error in a change was 1.2 eV, against 2.1 for predicting none. HSE06's thermodynamic levels in two silicate glasses failed against redox potentials in melts: under 80% of pairs were in order, and changes were worse than predicting none. A melt compensates each charge and these cells don't, and the errors follow the defect's charge, by about 1 eV for each unit.", "definitions": "A level is the Fermi level at which two relaxed charges are equal in energy, whatever barrier lies between them. A vertical level keeps the atoms of its first charge, and has no attraction between electron and hole. Each method's edges are its own highest filled and lowest empty levels of the same cell with nothing added. They can be tail states, and they and the film's own traps can lie on the miscoordinated atoms that a fast quench leaves. U is the level at which a charge gains an electron less that at which it loses one. It is given only at sites where every carrier is on or beside the defect, and the spin on the P changes in both steps with no bond between anions made or broken, so its mean needn't be the difference of the mean levels. A carrier counts as spread if under about half of it lies in a sphere of 15 atoms' volume. So small a cell can't hold a shallow, hydrogen-like state. A state with no unpaired electron is spin-restricted. Each method has its own state of each charge, which is the lowest that it found, except that one with a spread carrier has to be 0.7 eV lower to count, and one with a carrier trapped elsewhere 0.5 eV. Charges that weren't tried can be lower, as the film itself can trap further carriers. A bond is any contact within 0.45 Å of the covalent radii's sum that no third atom bridges at over 80°. Formation energies have the Fermi level at the method's own valence edge, and exchange atoms with black P and fcc Al. They leave out what the glass itself gained, where undoing the defect shows a gain. If the P held all the change, its formal valence would be the charge plus 3. An atom's spin or share is that in its Voronoi cell.", "charges_tried": ["+2", "+1", "0", "−1"], "site": "1 of 6", "place_angstrom": [7.39, 7.44, 8.73], "bonds_of_the_Al_that_was_there_in_r2scan": "O at 1.75, O at 1.78, N at 1.82, O at 1.83 Å", "the_host_cells_atoms_by_number_of_bonds_in_r2scan": {"Al": {"4": 28, "5": 18, "6": 2}, "N": {"4": 16}, "O": {"3": 42, "4": 6}}, "structure_before_relaxing_made_from_the_r2scan_host": {"lattice_angstrom": [[10.774, 0.157, -0.122], [0.156, 10.521, -0.106], [-0.125, -0.107, 10.393]], "positions_angstrom": {"Al1": [5.99, 8.97, 6.45], "Al2": [10.01, 6.45, 3.83], "Al3": [9.03, 1.43, 5.79], "Al4": [8.91, 4.78, 9.29], "Al5": [5.64, 1.36, 5.29], "Al6": [7.68, 0.82, 0.96], "Al7": [2.91, 2.69, 2.61], "Al8": [1.27, 5.14, 8.08], "Al9": [4.89, 2.21, 9.53], "Al10": [9.44, 9.03, 2.05], "Al11": [3.37, 8.53, 4.75], "Al12": [6.07, 7.65, 3.89], "Al13": [5.68, 3.26, 1.41], "Al14": [7.52, 6.14, 5.97], "Al15": [10.36, 1.23, 1.78], "Al16": [0.39, 3.53, 4.42], "Al17": [7.42, 10.26, 3.69], "Al18": [6.94, 5.5, 3.08], "Al19": [7.24, 8.26, 1.04], "Al20": [1.81, 1.63, 10.02], "Al21": [9.11, 9.63, 8.13], "Al22": [4.69, 8.65, 9.72], "Al23": [5.06, 0.33, 1.96], "Al24": [8.85, 3.89, 2.1], "Al25": [1.78, 0.96, 4.71], "Al26": [5.54, 5.31, 9.24], "Al27": [4.84, 6.03, 6.11], "Al28": [10.25, 7.15, 7.22], "Al29": [6.33, 3.28, 6.9], "Al30": [2.38, 6.76, 10.2], "Al31": [2.74, 8.06, 7.6], "Al32": [1.24, 9.18, -0.06], "Al33": [1.91, 7.12, 2.56], "Al34": [1.87, 6.08, 5.5], "Al35": [10.3, 6.59, 0.78], "Al36": [6.49, 0.01, 8.87], "Al37": [3.19, 3.37, 5.77], "Al38": [1.0, 2.23, 6.86], "Al39": [0.38, 3.56, 1.07], "Al40": [0.56, 10.11, 7.22], "Al41": [9.68, 1.63, 9.02], "Al42": [9.36, 4.03, 6.96], "Al43": [2.33, 10.33, 2.22], "Al44": [8.98, 8.81, 5.14], "Al45": [3.57, 0.42, 7.5], "Al46": [3.39, 4.56, 0.68], "Al47": [4.64, 7.42, 1.71], "N48": [1.4, 6.79, 7.15], "N49": [10.15, 3.0, 5.73], "N50": [7.06, 8.84, 4.82], "N51": [2.11, 2.83, 4.29], "N52": [2.14, 3.19, 0.93], "N53": [9.74, 4.83, 0.56], "N54": [3.16, 6.29, 1.48], "N55": [6.66, 8.75, 9.76], "N56": [10.15, 5.36, 7.97], "N57": [4.9, 3.92, 10.24], "N58": [5.91, 1.47, 0.71], "N59": [2.81, 8.33, 9.42], "N60": [6.42, 7.02, 2.15], "N61": [4.21, 7.85, 6.32], "N62": [7.74, 9.84, 1.96], "N63": [6.2, 5.98, 4.72], "O64": [4.31, 3.71, 2.37], "O65": [7.42, 9.76, 7.37], "O66": [1.89, 8.7, 1.81], "O67": [4.75, -0.51, 8.6], "O68": [4.79, 9.22, 1.15], "O69": [10.84, 9.83, 8.81], "O70": [1.8, 3.84, 6.99], "O71": [7.35, 5.7, 9.3], "O72": [8.72, 5.33, 3.31], "O73": [2.31, 5.14, 9.49], "O74": [9.72, 8.23, 3.62], "O75": [10.38, 10.09, 1.11], "O76": [4.94, 2.91, 5.73], "O77": [0.61, 7.18, 10.34], "O78": [9.13, 6.86, 5.64], "O79": [7.71, 4.49, 6.58], "O80": [4.86, 6.79, 9.92], "O81": [5.05, 10.56, 6.09], "O82": [8.79, 0.1, 4.65], "O83": [4.45, 8.07, 3.44], "O84": [2.8, 10.04, 4.12], "O85": [5.85, 0.78, 3.61], "O86": [10.16, 8.96, 6.5], "O87": [1.85, 0.24, 0.53], "O88": [3.33, 1.58, 9.03], "O89": [7.06, 4.02, 2.12], "O90": [2.33, 9.75, 7.17], "O91": [3.51, 1.04, 2.34], "O92": [2.07, 7.37, 4.32], "O93": [0.46, 5.27, 4.8], "O94": [2.72, 1.62, 6.4], "O95": [0.7, 1.71, 8.53], "O96": [9.4, 0.74, 7.43], "O97": [7.26, 1.95, 5.84], "O98": [10.54, 3.45, 2.64], "O99": [5.31, 4.86, 7.5], "O100": [0.86, 0.83, 3.06], "O101": [0.33, 6.33, 2.46], "O102": [8.96, 7.67, 1.02], "O103": [6.68, 7.24, 7.11], "O104": [3.39, 5.18, 5.51], "O105": [10.62, 2.14, 0.23], "O106": [0.5, 0.65, 5.9], "O107": [8.19, 0.52, 9.65], "O108": [8.87, 3.16, 8.53], "O109": [6.04, 1.97, 8.24], "O110": [8.69, 1.96, 1.89], "O111": [9.06, 7.84, 8.43], "P112": [7.39, 7.44, 8.73]}}, "gap_in_hse06_ev": 4.67, "gap_in_r2scan_ev": 3.72, "levels": [{"charges": "+2/+1", "above_valence_edge_in_hse06_ev": 4.29, "below_conduction_edge_in_hse06_ev": 0.37, "above_valence_edge_in_r2scan_ev": 3.3}, {"charges": "+1/0", "above_valence_edge_in_hse06_ev": 1.89, "below_conduction_edge_in_hse06_ev": 2.77, "above_valence_edge_in_r2scan_ev": 1.28}, {"charges": "0/−1", "above_valence_edge_in_hse06_ev": 4.89, "below_conduction_edge_in_hse06_ev": -0.23, "above_valence_edge_in_r2scan_ev": 4.06, "notes_on_hse06": ["Here it lies above the conduction edge, so charge −1 is at best metastable."]}, {"charges": "+2/0", "above_valence_edge_in_hse06_ev": 3.09, "below_conduction_edge_in_hse06_ev": 1.57, "above_valence_edge_in_r2scan_ev": 2.29}], "vertical_levels": [{"from_charge": "+1", "to_charge": "+2", "above_valence_edge_in_hse06_ev": 0.38, "below_conduction_edge_in_hse06_ev": 4.29}, {"from_charge": "+1", "to_charge": "0", "above_valence_edge_in_hse06_ev": 4.07, "below_conduction_edge_in_hse06_ev": 0.6}, {"from_charge": "0", "to_charge": "+1", "above_valence_edge_in_hse06_ev": 0.2, "below_conduction_edge_in_hse06_ev": 4.47}, {"from_charge": "−1", "to_charge": "0", "above_valence_edge_in_hse06_ev": 2.31, "below_conduction_edge_in_hse06_ev": 2.36}], "u_by_charge_in_hse06_ev": {"+1": -2.4, "0": 3.0}, "states_in_hse06": [{"charge": "+2", "unpaired_electrons": 0, "lowest_of_the_charges_tried_at_fermi_levels": "below 3.09 eV", "formation_energy_in_r2scan_ev": -0.31, "correction_included_in_hse06_ev": 0.76, "bonds_of_the_added_P": "O at 1.54, N at 1.56, O at 1.58, O at 1.58 Å", "unpaired_electrons_tried_in_either_method": [0], "starts": {"HSE06": 1, "r²SCAN": 9}, "largest_force_ev_per_angstrom": 0.032, "relaxed_positions_of_atoms_that_moved_over_0.15_angstrom": {"Al4": [9.07, 4.8, 9.28], "Al6": [7.85, 0.74, 0.98], "Al7": [2.9, 2.52, 2.62], "Al8": [1.35, 5.19, 7.97], "Al15": [10.31, 1.45, 1.89], "Al23": [5.17, 0.24, 1.91], "Al26": [4.62, 5.2, 9.12], "Al30": [2.58, 6.72, 10.16], "Al32": [1.42, 9.1, -0.21], "Al36": [6.53, 0.39, 8.64], "Al46": [3.52, 4.48, 1.08], "N55": [6.74, 8.3, 9.68], "N62": [7.55, 9.76, 1.97], "O64": [4.34, 3.56, 2.46], "O66": [1.77, 8.7, 1.7], "O67": [4.91, -0.5, 8.62], "O68": [4.91, 9.13, 1.04], "O71": [7.64, 5.87, 9.23], "O73": [2.72, 5.27, 9.12], "O75": [9.95, 10.41, 1.22], "O77": [0.74, 7.04, 10.25], "O80": [4.7, 6.73, 10.01], "O91": [3.55, 0.92, 2.24], "O103": [6.84, 7.23, 7.3], "O110": [8.61, 2.09, 1.87], "P112": [7.49, 7.31, 8.74]}}, {"charge": "+1", "unpaired_electrons": 1, "carriers": "on or beside the defect", "formation_energy_in_r2scan_ev": 2.99, "correction_included_in_hse06_ev": 0.23, "bonds_of_the_added_P": "N at 1.58, O at 1.60, O at 1.61 Å", "atoms_with_most_spin": [{"atom": "P112", "spin": 0.43}, {"atom": "O71", "spin": 0.25, "from_the_added_atom_angstrom": 2.4, "bonds": "Al at 1.73, Al at 1.75 Å"}, {"atom": "N55", "spin": 0.11, "from_the_added_atom_angstrom": 1.6, "bonds": "P at 1.58, Al at 1.86, Al at 2.06 Å"}], "other_minima": [{"uncorrected_energy_over_this_in_hse06_ev": -0.44, "unpaired_electrons": 1, "carriers": "some trapped elsewhere in the film"}], "unpaired_electrons_tried_in_either_method": [1], "starts": {"HSE06": 3, "r²SCAN": 16}, "largest_force_ev_per_angstrom": 0.031, "relaxed_positions_of_atoms_that_moved_over_0.15_angstrom": {"Al36": [6.51, 0.37, 8.61], "N55": [6.77, 8.47, 9.67], "O68": [4.97, 9.18, 1.07], "O71": [7.23, 5.15, 9.45], "O103": [6.88, 7.28, 7.3], "P112": [7.54, 7.43, 8.76]}}, {"charge": "0", "unpaired_electrons": 0, "carriers": "on or beside the defect", "lowest_of_the_charges_tried_at_fermi_levels": "above 3.09 eV", "formation_energy_in_r2scan_ev": 4.27, "bonds_of_the_added_P": "O at 1.63, N at 1.64, O at 1.68 Å", "unpaired_electrons_tried_in_either_method": [0, 2], "starts": {"HSE06": 1, "r²SCAN": 20}, "largest_force_ev_per_angstrom": 0.02, "relaxed_positions_of_atoms_that_moved_over_0.15_angstrom": {"Al4": [8.83, 4.64, 9.3], "Al22": [4.83, 8.54, 9.65], "Al26": [5.63, 5.19, 9.36], "Al32": [0.91, 9.27, 0.15], "Al36": [6.49, 0.24, 8.7], "Al46": [3.23, 4.58, 0.59], "Al47": [4.72, 7.28, 1.6], "N55": [6.84, 8.64, 9.61], "N57": [4.68, 3.89, 10.28], "N59": [3.06, 8.13, 9.31], "O64": [4.38, 3.61, 2.54], "O65": [7.42, 9.91, 7.28], "O68": [5.04, 9.15, 1.06], "O71": [7.16, 4.43, 9.51], "O73": [2.09, 5.17, 9.56], "O77": [0.52, 7.31, 10.33], "O80": [5.15, 6.72, 10.17], "O95": [0.8, 1.56, 8.5], "O103": [6.85, 7.38, 7.26], "O108": [9.18, 3.1, 8.44], "P112": [7.53, 7.39, 8.8]}}, {"charge": "−1", "unpaired_electrons": 1, "carriers": "on or beside the defect", "formation_energy_in_r2scan_ev": 8.32, "correction_included_in_hse06_ev": 0.21, "bonds_of_the_added_P": "N at 1.62, O at 1.63, Al at 2.60 Å", "atoms_with_most_spin": [{"atom": "P112", "spin": 0.55}], "other_minima": [{"uncorrected_energy_over_this_in_hse06_ev": 0.29, "unpaired_electrons": 1}], "unpaired_electrons_tried_in_either_method": [1], "starts": {"HSE06": 2, "r²SCAN": 17}, "largest_force_ev_per_angstrom": 0.044, "relaxed_positions_of_atoms_that_moved_over_0.15_angstrom": {"Al10": [9.41, 9.12, 2.2], "Al15": [10.35, 1.36, 1.85], "Al22": [4.97, 8.44, 9.61], "Al26": [5.59, 5.12, 9.36], "Al27": [4.9, 6.13, 6.21], "Al32": [0.85, 9.29, 0.18], "Al36": [6.51, 0.36, 8.5], "Al46": [3.2, 4.6, 0.56], "Al47": [4.74, 7.26, 1.56], "N55": [6.99, 8.34, 9.71], "N57": [4.65, 3.85, 10.3], "N59": [3.17, 8.09, 9.26], "N61": [4.15, 7.93, 6.19], "O64": [4.39, 3.59, 2.59], "O67": [4.97, -0.57, 8.64], "O68": [5.11, 9.12, 1.03], "O69": [10.69, 9.97, 8.9], "O71": [7.14, 4.43, 9.57], "O73": [2.08, 5.18, 9.54], "O77": [0.53, 7.34, 10.32], "O80": [5.11, 6.62, 10.18], "O95": [0.78, 1.58, 8.49], "O102": [9.01, 7.72, 1.25], "O103": [6.43, 7.24, 6.99], "O108": [9.14, 3.11, 8.46], "P112": [7.9, 7.13, 9.12]}}]}